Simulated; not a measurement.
{"formula": "SrFePtO6", "space_group": "P312", "property": "relaxed structure and formation energy", "method": {"name": "r²SCAN", "program": "our DFT code", "known_error": "On oxides and halides in our tests, it missed measured formation enthalpies by 0.07 eV per atom and volumes by 1% on average. Its competing phases and elements may have used one too. Put on one zero, their energies agreed within 0.13 meV per atom in nine of ten, but about one magnetic run in fifty ended in another state."}, "notes": ["A learned potential took the relaxation's first steps, and DFT finished it. No distortion of lower symmetry was looked for, except any that an order of spins or orbitals brings, so the crystal may be unstable against one.", "The values with spin–orbit coupling rest on a further run, with no atom moved and the spins started along c. All the others leave it out. In our tests on six compounds, our DFT code and VASP differed by 0.01 eV per atom on average in the coupling's effect on the formation energy.", "The hull is built from a list of measured and predicted phases of these elements, in the same method. Most of those were relaxed by a learned potential and then loosely by DFT, which in a few left the potential's cell as it was.", "In our tests the cohesive energies of 22 transition metals missed by 0.4 eV per atom on average, and a compound carries its elements' errors in proportion.", "Our list of phases has no other structure of this formula, so none was compared.", "Its gap is called direct or indirect in the zone of the magnetic cell, which is twice as large as the crystal's primitive cell and folds its bands.", "With spin–orbit coupling a gap in r²SCAN is usually too narrow, so it needn't be nearer the real one than the gap without.", "r²SCAN can choose the wrong magnetic order, or give one to a crystal that really has none."], "caution": "Some of these results are doubtful; see the notes after them.", "values": {"formation_energy_eV_per_atom": -1.44, "energy_above_hull_meV_per_atom": 51, "cohesive_energy_eV_per_atom": 4.68, "band_gap_eV": 0.18, "gap_is_direct": false, "least_direct_gap_eV": 0.21, "density_g_per_cm3": 6.05, "volume_Å3_per_atom": 13.24, "magnetic_order": "antiferromagnetic", "kind_of_order_is_decided_in_this_method": false, "net_moment_μB_per_formula_unit": 0.0, "formation_energy_with_spin_orbit_eV_per_atom": -1.455, "band_gap_with_spin_orbit_eV": 0.0, "dimensions_of_bonding": 3, "is_polar": false, "nearest_neighbours_Å": {"Fe–O": 1.84, "Pt–O": 1.96, "Sr–O": 2.51}, "neighbours": {"Sr": "6 O at 2.51 Å [SrO₆ octahedron, angles 82 to 101°]", "Fe": "6 O at 1.84 Å [FeO₆ octahedron, angles 83 to 95°]", "Pt": "6 O at 1.96 Å [PtO₆ octahedron, angles 77 to 96°]", "O": "1 Fe at 1.84 Å, 1 Pt at 1.96 Å (Fe–O–Pt 100°) and 1 Sr at 2.51 Å"}, "shortest_distances_of_other_pairs_Å": {"Fe–Pt": 2.92, "Sr–Fe": 3.97, "Sr–Pt": 3.97}, "lowest_mixture_of_other_formulas": [{"formula": "SrFe2O6", "space_group": "P-31m", "share_of_atoms": 0.5, "formation_energy_eV_per_atom": -1.781, "structure_is_by_analogy": true}, {"formula": "Sr2Pt3O9", "space_group": "I23", "share_of_atoms": 0.292, "formation_energy_eV_per_atom": -1.404, "structure_is_by_analogy": true}, {"formula": "Sr2Pt7O18", "space_group": "P-1", "share_of_atoms": 0.188, "formation_energy_eV_per_atom": -1.017, "structure_is_by_analogy": true}, {"formula": "O2", "space_group": "C2/m", "share_of_atoms": 0.021, "formation_energy_eV_per_atom": -0.028, "structure_is_from": "the Materials Project"}], "energy_above_that_mixture_meV_per_atom": 51}, "structure": {"cell": {"a": 5.059, "c": 5.377}, "sites": [["Sr", "1a", 0, 0, 0], ["Fe", "1d", "1/3", "2/3", 0.5], ["Pt", "1f", "2/3", "1/3", 0.5], ["O", "6l", 0.0181, 0.3837, 0.6938]], "relaxed_in": "r²SCAN", "before_relaxation": {"source": "a calculated one from the Alexandria database", "space_group": "P312", "cell": {"a": 5.226, "c": 5.395}, "sites": [["Sr", "1a", 0, 0, 0], ["Fe", "1d", "1/3", "2/3", 0.5], ["Pt", "1f", "2/3", "1/3", 0.5], ["O", "6l", 0.0008, 0.3732, 0.6996]]}}, "notes_on_the_results": {"notes": ["Through its 6 O, Sr shares corners with 6 Fe and 6 Pt. Through its 6 O, Fe shares edges with 3 Pt, and corners with 6 Sr. Through its 6 O, Pt shares edges with 3 Fe, and corners with 6 Sr.", "The formation energy is relative to fcc Sr (ferromagnetic in r²SCAN, unlike the real metal; the moments lower that metal by about 8 meV per Sr atom), ferromagnetic bcc Fe, fcc Pt and O₂ molecules.", "The magnetic order is undecided, since the states that were compared may fill their orbitals differently.", "In its magnetic order, a distortion strains the crystal by up to 0.9% and shifts atoms by up to 0.01 Å, which is averaged out in the structure that is given.", "With spin–orbit coupling it has no gap, as the valence and conduction bands overlap by at least 0.03 eV.", "Without a U, the gap in r²SCAN of a compound with moments on an open d shell can be several times too narrow."]}, "run_times": {"relaxation_and_ground_state": ["The learned potential PET-OMat, first guess at the structure, which DFT may not use (9 atoms): 10 s on 4 vCPUs (Intel Xeon).", "Our DFT code, r²SCAN single point, 16 runs (9 atoms): from 10 s (294 k-points, light settings) to 22 s (6×6×6 k-mesh, spin-polarised, light settings) on 4 vCPUs (AMD EPYC), summing to 4.7 min.", "Our DFT code, r²SCAN single point, 14 runs (spin-polarised): from 6 s (18 atoms, 147 k-points, light settings) to 80 s (18 atoms, 500 k-points) on 16 vCPUs (AMD EPYC), summing to 5.5 min.", "Our DFT code, r²SCAN relaxation, 4 runs (spin-polarised): from 16 s (9 atoms, 448 k-points, 6 steps) to 41 s (9 atoms, 300 k-points, 9 steps) on 16 vCPUs (AMD EPYC), summing to 2.1 min.", "Our DFT code, r²SCAN single point with band energies, 3 runs (18 atoms, spin-polarised): from 19 s (45 k-points, bands at 10 k-points) to 87 s (500 k-points, bands at 161 k-points) on 16 vCPUs (AMD EPYC), summing to 3.1 min.", "Our DFT code, r²SCAN+SOC single point with band energies (18 atoms, 45 k-points, bands at 10 k-points): 2.2 min on 16 vCPUs (AMD EPYC).", "Together these used 3.8 vCPU-hours."]}}